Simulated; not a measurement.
{"formula": "Cs2AgCdF6", "space_group": "I4/mmm", "property": "electric field gradients and quadrupole couplings", "method": {"name": "r²SCAN", "program": "dft", "known_error": "In our tests on 74 crystals, none a known magnet or with a U, 83 quadrupole couplings lay typically 10% from the measured ones, but small ones can be far off, and in four salts with nearly degenerate d orbitals Fe's Mössbauer splittings were mostly 1.6 to 3 times too large."}, "notes": ["The gradients are for atoms at rest. Vzz is the tensor's principal value of largest size. A coupling is the size of eQVzz/h, for the isotope's tabulated quadrupole moment Q (Stone, IAEA, INDC(NDS)-0833, 2021). A site's number counts its element's sites in the structure's order.", "The gradients are those of the magnetic state, whose order, uneven filling of the orbitals or slight distortion can give a site a gradient or an asymmetry that the structure's symmetry forbids. Where it makes a site's atoms differ, the largest is given. An NQR line leaves out the hyperfine field of that order, which would split it.", "The remaining notes are on the crystal's structure and ground state.", "r²SCAN can choose the wrong magnetic order, or give one to a crystal that really has none."], "caution": "The crystal's structure or ground state is in some doubt; see the notes after the results.", "structure": {"cell": {"a": 6.2, "c": 9.403}, "sites": [["Cs", "4d", 0, 0.5, 0.25], ["Ag", "2a", 0, 0, 0], ["Cd", "2b", 0, 0, 0.5], ["F", "4e", 0, 0, 0.2713], ["F", "8h", 0.2414, 0.2414, 0]], "relaxed_in": "r²SCAN", "starting_structure": "a calculated one from the Alexandria database"}, "values": {"sites": {"Cs": {"Vzz_1e21_V_per_m2": 1.71, "asymmetry": 0.0, "Vzz_axis": "along c", "isotope": "133Cs", "quadrupole_coupling_size_MHz": 0.141, "highest_NQR_line_MHz": 0.03}, "Ag": {"Vzz_1e21_V_per_m2": -16.4, "asymmetry": 0.0}, "Cd": {"Vzz_1e21_V_per_m2": -10.1, "asymmetry": 0.0}, "F1": {"Vzz_1e21_V_per_m2": 8.08, "asymmetry": 0.0}, "F2": {"Vzz_1e21_V_per_m2": 13.4, "asymmetry": 0.01}}}, "ground_state": {"method": "r²SCAN", "program": "dft", "energy_above_hull_meV_per_atom": 24, "magnetic_order": "antiferromagnetic"}, "notes_on_the_results": {"notes": ["The remaining notes are on the crystal's structure and ground state.", "Without a U, the gap in r²SCAN of a compound with moments on an open d shell can be several times too narrow."]}, "run_times": {"this_property": ["r²SCAN single point with electric field gradients (20 atoms, 108 k-points, spin-polarised): 10 s on 16 vCPUs (AMD EPYC)."]}}